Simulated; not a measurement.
{"material": "amorphous SiO₂/largely crystalline HfO₂ with an oxide layer of 75% Y and 25% Lu", "family": "dipole layers between amorphous silica and largely crystalline hafnia", "design": {"dopant": "Y", "codopant": "Lu", "share": 25}, "added_cations_1e14_per_cm2": {"Lu": 1.81, "Y": 5.44}, "method": "Learned potentials made this structure. NEP89 quenched the two films, and PET-MAD relaxed them, and then, with every mass set to 25 u, melted the middle of the stack at 5000 K, held it at 3200 K for 4.5 ps, cooled it to 1400 K in 9 ps and then to 100 K, and relaxed it. r²SCAN at 500 eV (PAW, Γ point, dipole correction) then relaxed it for up to 12 steps, towards 0.12 eV/Å. Atoms tagged 0 stayed where the potentials put them, and those tagged 2 moved as one body. The undoped stacks' and crystalline oxides' values were calculated beforehand in the DFT code, with the same PAW files. A threshold shift is the vacuum step of a blank, which is the same stack with a layer of HfO₂, less this stack's.", "check_against_measurements": "This method missed its check: for six elements, differences between mean shifts were 0.32 V off, where 0.25 was allowed and predicting no change gives 0.44. That supports a large change's direction, and not its size. The other quantities are unchecked. No measured shift was compared for Lu. Measured with Y alone, in other stacks: −0.14 V for 0.1 nm of its oxide, and −0.22 V for 0.7 nm (Zheng et al., IEEE Transactions on Electron Devices, 2022).", "limits": "There is no silicon channel, gate metal or fixed charge, and the layer was put at the interface by hand. The potentials have no explicit long-range electrostatics. PET-MAD's energies favour large dipoles more than r²SCAN's do, so it probably exaggerates differences between layers. The slab's free faces can set its gap. The melt's height is fixed by an assumed volume for each oxide, which the added thickness mostly repeats.", "note": "This is one small glass. Its step scatters from glass to glass by 0.6 to 1.2 V, depending on the layer, so only the mean of many is a prediction. A state's shares are as the DFT code divides it among the atoms, and another division would give other shares.", "zero_of_the_shifts": "The blank only adds HfO₂ to HfO₂, which should shift nothing, yet its vacuum step lies 0.26 ± 0.05 V from that of the stack with no layer, for an unknown cause. So the zero of these shifts is unsure by about that much, and those from the blank were mostly more negative than the measured ones.", "threshold_shift_of_all_cells_V": {"mean": -0.288, "standard_error": 0.077, "cells": 128, "mean_from_the_stack_with_no_layer": -0.024}, "r2SCAN": {"vacuum_step_hafnia_less_silica_eV": -2.369, "slab_gap_eV": 3.492, "highest_filled_state_shares": {"Si": 0.03, "O": 0.81, "Hf": 0.0, "Y": 0.0, "Lu": 0.16}, "lowest_empty_state_shares": {"Si": 0.0, "O": 0.4, "Hf": 0.59, "Y": 0.01, "Lu": 0.0}, "threshold_shift_V": 0.973, "largest_force_left_eV_per_angstrom": 0.416, "dopants": {"Lu": {"effective_coordination_number": 5.49, "oxygen_bond_angstrom": 2.196, "share_of_its_oxygens_on_Si": 0.6, "share_of_its_oxygens_on_Hf": 0.4}, "Y": {"effective_coordination_number": 5.28, "oxygen_bond_angstrom": 2.264, "share_of_its_oxygens_on_Si": 0.37, "share_of_its_oxygens_on_Hf": 0.7}}, "Si_O_Si_bridges": 41, "oxygens_on_one_Si": 14, "O_O_bonds": 0}, "structure_from_the_learned_potentials": {"cell_angstrom": [10.5, 10.5, 29.0], "elements": "Si O O Si O O O O O O O O O O Si O O O O Si O Si O Si O O O Si O O Si O Si Si O O O O O Si O O Si Si Si Si Si O O O O O O Si Si O O O Si Si Si Si O O O O O O Si Si O O O O Hf O O Hf Hf O O Hf O O O O O Hf Hf O O Hf Hf O O Hf O O O O O Hf O O O Hf Hf Hf O O Hf O O O Hf O O O O O O O O Hf O Hf Hf Hf Hf O O O O O O O O Hf Hf Hf Hf O O O O O Y O Y Y Lu Y O O O O Y O O O O Lu O Y", "tags": "10011111001101001000000010101101100110010001010000011001001111001111100122122122222111111222112121112121222112121222112211221121211122121222111111111111111111111111", "positions_angstrom": [[5.799, 5.33, 9.811], [6.033, 1.217, 6.232], [3.886, 8.082, 8.548], [4.399, 4.003, 12.13], [0.53, 2.613, 11.19], [9.521, 7.422, 10.634], [9.89, 0.721, 9.791], [6.902, 4.138, 10.133], [4.447, 2.524, 7.959], [1.002, 2.716, 5.195], [1.137, 6.468, 11.868], [4.491, 4.887, 10.759], [8.086, 0.843, 7.918], [1.491, 7.737, 9.678], [3.244, 1.565, 8.488], [6.092, 9.52, 7.764], [7.873, 4.666, 12.597], [9.304, 9.105, 7.967], [6.905, 5.936, 5.96], [1.547, 9.244, 5.799], [5.449, 5.414, 8.211], [9.769, 4.477, 8.428], [0.288, 3.91, 7.328], [2.596, 6.413, 5.922], [4.381, 0.95, 13.969], [10.462, 9.365, 5.52], [8.355, 2.321, 11.446], [6.982, 0.121, 6.934], [2.994, 3.182, 12.179], [4.418, 4.854, 13.555], [2.14, 1.703, 5.81], [6.224, 0.366, 12.16], [6.622, 9.59, 11.196], [4.805, 9.402, 8.735], [7.857, 9.764, 5.866], [9.254, 3.199, 9.225], [1.426, 7.317, 16.435], [8.753, 5.523, 7.738], [1.642, 5.239, 5.324], [2.066, 2.09, 11.4], [5.622, 3.816, 6.059], [9.032, 7.354, 5.903], [8.516, 5.862, 6.174], [5.717, 0.052, 13.661], [4.952, 2.414, 6.408], [9.646, 2.207, 10.438], [9.152, 8.893, 6.331], [4.192, 6.049, 5.902], [2.104, 0.169, 5.258], [2.278, 7.878, 5.217], [9.487, 4.816, 5.313], [2.779, 1.917, 9.956], [7.073, 8.514, 12.276], [5.515, 5.344, 6.575], [2.284, 7.912, 8.299], [5.237, 9.435, 10.302], [2.138, 6.531, 7.477], [2.01, 1.713, 7.446], [8.813, 10.318, 8.974], [0.576, 6.595, 13.389], [0.408, 6.723, 10.382], [7.247, 3.532, 11.617], [3.814, 0.082, 8.326], [1.738, 9.137, 7.402], [0.169, 5.357, 9.515], [2.04, 0.693, 12.19], [6.43, 6.678, 10.323], [2.267, 9.854, 15.325], [1.127, 8.689, 15.579], [0.465, 4.179, 5.738], [3.65, 2.209, 5.46], [4.507, 6.454, 16.219], [7.231, 10.125, 23.738], [1.983, 3.114, 23.756], [7.414, 8.301, 19.659], [1.983, 10.118, 23.744], [4.426, 6.611, 23.805], [2.244, 8.298, 19.753], [5.855, 3.114, 22.264], [9.67, 3.118, 23.802], [7.23, 3.121, 23.732], [0.61, 10.119, 22.272], [9.672, 6.621, 23.796], [3.81, 1.319, 18.175], [8.613, 6.641, 19.318], [9.591, 3.261, 16.088], [0.929, 4.844, 17.893], [4.844, 3.194, 18.308], [7.382, 4.91, 19.651], [1.982, 6.621, 23.754], [4.426, 3.109, 23.8], [0.612, 3.12, 22.281], [2.183, 4.827, 19.715], [6.182, 3.207, 20.086], [9.995, 4.869, 21.986], [10.366, 10.239, 18.192], [2.019, 8.366, 21.792], [3.319, 10.089, 19.942], [3.385, 6.578, 19.988], [6.355, 1.805, 17.781], [7.267, 8.368, 21.787], [10.314, 6.606, 18.073], [9.994, 8.37, 21.98], [0.854, 6.456, 20.102], [2.022, 4.871, 21.799], [8.525, 8.369, 23.369], [3.275, 1.361, 23.377], [4.781, 9.965, 18.458], [1.156, 1.432, 17.916], [7.269, 4.876, 21.783], [10.269, 3.03, 17.901], [4.426, 10.111, 23.802], [6.111, 4.927, 18.072], [9.672, 10.119, 23.795], [8.522, 1.369, 23.366], [7.266, 1.37, 21.78], [6.898, 0.087, 14.793], [6.166, 10.067, 20.015], [9.994, 1.372, 21.982], [4.739, 1.362, 21.981], [0.804, 10.366, 20.085], [6.226, 8.213, 17.997], [4.744, 4.865, 21.989], [3.274, 8.361, 23.378], [7.041, 3.61, 15.222], [4.745, 6.581, 18.418], [8.522, 4.869, 23.369], [2.3, 1.408, 19.699], [5.856, 10.115, 22.27], [0.889, 3.106, 20.038], [6.855, 6.325, 14.92], [3.623, 8.309, 18.217], [2.019, 1.374, 21.792], [4.742, 8.363, 21.987], [9.192, 6.198, 16.615], [7.232, 6.62, 23.748], [8.696, 9.721, 19.217], [0.613, 6.62, 22.278], [5.861, 6.615, 22.275], [3.278, 4.862, 23.382], [5.52, 4.855, 15.175], [3.455, 3.141, 19.862], [0.649, 8.397, 18.528], [1.145, 5.434, 14.362], [6.088, 6.618, 20.119], [9.064, 1.3, 17.803], [2.887, 9.613, 13.191], [4.869, 10.058, 16.497], [2.436, 5.434, 16.052], [7.729, 1.78, 16.008], [7.964, 6.749, 11.768], [3.543, 1.134, 15.915], [1.146, 8.116, 13.975], [3.5, 4.951, 18.122], [10.388, 9.489, 16.272], [7.777, 9.843, 10.101], [7.609, 1.419, 19.53], [8.749, 3.567, 19.123], [9.481, 6.624, 13.51], [5.77, 3.092, 12.21], [4.258, 3.388, 16.239], [8.723, 5.093, 14.862], [4.961, 9.049, 13.791], [6.016, 8.27, 15.546]]}, "structure_after_r2SCAN": {"cell_angstrom": [10.5, 10.5, 29.0], "elements": "Si O O Si O O O O O O O O O O Si O O O O Si O Si O Si O O O Si O O Si O Si Si O O O O O Si O O Si Si Si Si Si O O O O O O Si Si O O O Si Si Si Si O O O O O O Si Si O O O O Hf O O Hf Hf O O Hf O O O O O Hf Hf O O Hf Hf O O Hf O O O O O Hf O O O Hf Hf Hf O O Hf O O O Hf O O O O O O O O Hf O Hf Hf Hf Hf O O O O O O O O Hf Hf Hf Hf O O O O O Y O Y Y Lu Y O O O O Y O O O O Lu O Y", "tags": "10011111001101001000000010101101100110010001010000011001001111001111100122122122222111111222112121112121222112121222112211221121211122121222111111111111111111111111", "positions_angstrom": [[5.725, 5.31, 9.798], [6.033, 1.217, 6.232], [3.886, 8.082, 8.548], [4.211, 4.215, 12.078], [0.46, 2.596, 11.218], [9.536, 7.467, 10.619], [9.83, 0.72, 9.831], [6.702, 4.011, 10.097], [4.447, 2.524, 7.959], [1.002, 2.716, 5.195], [1.163, 6.288, 11.683], [4.349, 4.936, 10.645], [8.086, 0.843, 7.918], [1.493, 7.796, 9.691], [3.244, 1.565, 8.488], [6.092, 9.52, 7.764], [8.167, 4.695, 12.301], [9.304, 9.105, 7.967], [6.905, 5.936, 5.96], [1.547, 9.244, 5.799], [5.449, 5.414, 8.211], [9.769, 4.477, 8.428], [0.288, 3.91, 7.328], [2.596, 6.413, 5.922], [4.56, 1.485, 13.731], [10.462, 9.365, 5.52], [8.248, 2.306, 11.431], [6.982, 0.121, 6.934], [2.929, 3.23, 12.104], [3.999, 5.139, 13.414], [2.14, 1.703, 5.81], [6.187, 0.602, 11.857], [6.578, 9.681, 11.152], [4.805, 9.402, 8.735], [7.857, 9.764, 5.866], [9.219, 3.243, 9.271], [1.556, 7.262, 16.027], [8.753, 5.523, 7.738], [1.642, 5.239, 5.324], [2.009, 2.106, 11.376], [5.622, 3.816, 6.059], [9.032, 7.354, 5.903], [8.516, 5.862, 6.174], [5.647, 0.386, 13.361], [4.952, 2.414, 6.408], [9.574, 2.208, 10.458], [9.152, 8.893, 6.331], [4.192, 6.049, 5.902], [2.104, 0.169, 5.258], [2.278, 7.878, 5.217], [9.487, 4.816, 5.313], [2.73, 1.874, 9.954], [7.009, 8.688, 12.342], [5.515, 5.344, 6.575], [2.284, 7.912, 8.299], [5.184, 9.377, 10.316], [2.138, 6.531, 7.477], [2.01, 1.713, 7.446], [8.8, 10.304, 8.966], [0.605, 6.516, 13.166], [0.386, 6.732, 10.301], [7.251, 3.619, 11.566], [3.814, 0.082, 8.326], [1.738, 9.137, 7.402], [0.184, 5.389, 9.431], [2.046, 0.742, 12.218], [6.392, 6.596, 10.418], [2.337, 9.792, 14.85], [1.237, 8.643, 15.188], [0.465, 4.179, 5.738], [3.65, 2.209, 5.46], [4.751, 6.513, 15.69], [7.356, 10.21, 23.181], [2.108, 3.199, 23.198], [7.542, 8.38, 19.101], [2.108, 10.204, 23.186], [4.551, 6.696, 23.247], [2.426, 8.36, 19.205], [5.98, 3.199, 21.707], [9.795, 3.203, 23.244], [7.355, 3.207, 23.174], [0.735, 10.205, 21.714], [9.797, 6.706, 23.238], [3.942, 1.411, 17.646], [8.764, 6.745, 18.838], [9.798, 3.2, 15.583], [1.062, 4.864, 17.413], [4.978, 3.27, 17.751], [7.54, 5.002, 19.081], [2.108, 6.706, 23.197], [4.551, 3.194, 23.242], [0.737, 3.206, 21.723], [2.34, 4.905, 19.17], [6.307, 3.302, 19.544], [10.12, 4.954, 21.429], [10.479, 10.28, 17.705], [2.144, 8.452, 21.234], [3.457, 10.16, 19.368], [3.534, 6.654, 19.452], [6.464, 1.822, 17.272], [7.392, 8.454, 21.229], [10.484, 6.642, 17.581], [10.119, 8.455, 21.423], [0.986, 6.514, 19.569], [2.147, 4.957, 21.241], [8.65, 8.454, 22.811], [3.4, 1.447, 22.82], [4.936, 10.044, 17.873], [1.313, 1.464, 17.343], [7.394, 4.962, 21.225], [10.415, 3.064, 17.415], [4.551, 10.197, 23.245], [6.267, 4.993, 17.524], [9.797, 10.204, 23.237], [8.647, 1.454, 22.808], [7.391, 1.455, 21.223], [6.925, 0.186, 14.374], [6.29, 10.148, 19.491], [10.119, 1.458, 21.424], [4.864, 1.448, 21.423], [0.924, 10.476, 19.552], [6.377, 8.344, 17.425], [4.869, 4.95, 21.432], [3.4, 8.446, 22.82], [7.219, 3.676, 14.873], [4.916, 6.674, 17.836], [8.647, 4.954, 22.812], [2.446, 1.478, 19.152], [5.982, 10.2, 21.712], [1.018, 3.15, 19.501], [6.867, 6.386, 14.108], [3.773, 8.374, 17.656], [2.144, 1.459, 21.235], [4.868, 8.448, 21.429], [9.226, 6.083, 16.287], [7.357, 6.706, 23.191], [8.834, 9.797, 18.738], [0.738, 6.705, 21.72], [5.986, 6.7, 21.717], [3.403, 4.948, 22.825], [5.694, 4.885, 14.573], [3.587, 3.227, 19.314], [0.795, 8.469, 18.049], [0.992, 5.299, 14.157], [6.219, 6.705, 19.558], [9.194, 1.348, 17.32], [2.785, 9.405, 12.628], [4.88, 10.131, 15.936], [2.686, 5.36, 15.517], [7.855, 1.792, 15.537], [7.945, 6.86, 11.832], [3.428, 1.187, 15.461], [1.271, 8.002, 13.617], [3.644, 5.064, 17.599], [10.45, 9.406, 15.824], [7.745, 9.76, 10.052], [7.722, 1.495, 19.008], [8.874, 3.627, 18.595], [9.545, 6.732, 13.375], [5.787, 3.671, 12.467], [4.315, 3.505, 15.761], [8.99, 4.971, 14.521], [4.794, 9.423, 13.362], [6.104, 8.393, 14.811]]}, "run_times": ["melt and quench of 2 cells with the learned potential PET-MAD, 64 runs (164 atoms): 2,551 to 5,134 s each on 4 vCPUs (AMD EPYC, Intel Xeon).", "r²SCAN relaxation, 128 runs (164 atoms): 140 to 786 s each on 16 vCPUs (AMD EPYC, Intel Xeon).", "HSE06 single point, 4 runs (164 atoms): 558 to 772 s each on 16 vCPUs (AMD EPYC)."]}